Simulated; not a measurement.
{"film": "amorphous In–Ga–Zn oxide (In:Ga:Zn = 1:2:1)", "defect": "an oxygen vacancy", "method": "Plane-wave PAW DFT in VASP 6.6.1, with the potentials In_d, Ga_d_GW, Zn, O and H, at 450 eV, in a periodic amorphous cell of about 72 metal atoms, made self-consistent at the one k-point (¼, ¼, ¼). Each run begins with a rough one in PBEsol, which in a charged cell gives a BRMIX warning, as it starts from neutral atoms. Every run is a single point at a structure that r²SCAN relaxed in our DFT code, in a cell that a learned potential had quenched. A defect's structure is a minimum from a search about one site. It needn't be the lowest there, nor its charge the stable one. The cell has one defect for about 100 O, and a uniform background cancels any charge. Its O are matched to the perfect film's by the least movement, which also names any vacant site, and a distance from the defect is from the nearest of that site and its H. r²SCAN and LAK are meta-GGAs, and HSE06 is a screened hybrid. A shift is a core electron's binding energy, as XPS sees it, less its element's mean in the perfect cell. An initial-state shift has no hole, and is that of the depth of r²SCAN's 1s level, for the metals too. A shift with the hole comes from the cost in total energy of taking an electron from one atom's O 1s, In 3d, Ga 2p or Zn 2p shell and out of the cell, while the valence electrons relax, without spin, and the atoms and the other core electrons are held. That cost less the 1s level's depth is set against its mean over eight O, or two atoms of that metal, drawn at random from the perfect cell, and the difference is added to the initial-state shift. A defect's cell is aligned with the perfect one on the levels of the half of the atoms that lie furthest from the defect. The atoms described are any hydroxyl's O, the nearest metal to any H on metal and, where electrons are trapped, the nearby metal or pair of metals whose spheres gain most s electrons in r²SCAN. Beside an H, those must also match the metals that hold the electrons in our DFT code. If that leaves no O or no metal, the most changed one is added, which is that within 4 Å whose 1s level the defect moves most, up or down. In, Ga and Zn count as bonded to O within 2.65, 2.35 and 2.5 Å, and to H within 2.45, 2.2 and 2.25, and H to O within 1.3.", "film's_making": "The film is modelled by 8 cubic, periodic and stoichiometric cells of 171 atoms, with no surface and no hydrogen of their own. A learned potential cooled each from a melt, at 10 K/ps from 1,900 to 700 K, at no pressure. r²SCAN relaxed the cells to zero pressure, though a cube keeps a shear stress of about 1 GPa, and aged them: it put a vacancy (neutral, and +2) or a proton at each O, or a hydride beside each metal atom, relaxed, undid that and relaxed again, and kept any form that was over 0.04 eV lower with no O–O or metal–metal bond. A wider search can still find lower ones. A sputtered or ALD film isn't made so, and its structure may differ.", "known_errors": "An initial-state shift can have the wrong sign beside a defect: in our first 450 or so defects, r²SCAN's hole added 0.4 to 1.0 eV at a hydroxyl, and took 0.3 to 1.0 eV from a metal with trapped electrons, 0.2 ± 0.1 from a hydride's metal and 0.1 ± 0.2 from an O beside a vacancy. Beside a charged defect that was alone, with no free carriers, the shifts would be roughly 0.2 eV higher for each positive charge and lower for each negative one, which can be 100% of them, and that isn't added. The few drawn atoms leave the zero of the shifts with a hole unsure by about 0.04 eV, or 8% of a shift of 0.5 eV. In five defects' cells, a cutoff of 600 eV or four k-points moved r²SCAN's shifts by at most 0.01 eV, or 2% of their mean size. Between gases, such shifts were within about 5% of those of PySCF with all electrons, though each metal had only two or three gases. No larger cell was tried, and no second code has repeated a film.", "lab_check": "Against hydroxyls' measured O 1s shifts in eight crystalline hydroxides and oxyhydroxides, r²SCAN's were 14% (0.16 eV) off on average, mostly too small, which passes our bar of 25%. LAK's and HSE06's were 12% off. In amorphous InGaZnO₄, ZnGa₂O₄ and ZnAl₂O₄, seven separations of O 1s from a metal's line, less the same in that metal's own oxide, were 92% (0.23 eV) off in r²SCAN, which misses that bar, though the sources themselves scatter by 0.1 to 0.3 eV. The shifts of metal–metal bonds in GaSe and InSe had the right sign and were 33% too small, but are too few for a test. No shift at a vacancy or a hydride was checked.", "series": "XPS shifts: oxygen vacancies in amorphous In–Ga–Zn oxide (In:Ga:Zn = 1:2:1)", "cell": {"name": "cell 8, site 164, from a later search", "atoms_with_no_defect": "In18 Ga36 Zn18 O99", "side_Å": 12.93, "film's_density_g/cm³": 5.66}, "charge": "+2", "metals_about_the_vacant_site_in_the_perfect_film": "InGa2Zn", "atoms_within_4_Å_of_the_defect_or_described_below,_by_their_numbers_in_this_cell,_xyz_in_Å": "the vacant site: 0.00 0.00 0.00; O 114: -1.64 0.21 0.62; In 5: -1.21 -1.85 0.19; O 164: 0.43 1.71 -1.41; Ga 50: 1.85 1.30 -0.31; Ga 19: -0.74 1.53 1.53; O 163: 1.19 1.38 1.51; Zn 62: -0.37 0.25 -2.38; O 129: -0.60 -1.57 -1.84; O 72: 2.58 -0.33 -0.75; O 75: 0.75 -2.78 0.25; Ga 27: -3.12 0.50 -0.44; O 116: -2.36 0.84 -2.17; O 108: -0.82 -2.15 2.39; O 169: -0.88 3.15 0.71; Zn 70: 2.73 -1.94 0.39; Zn 59: 1.98 0.13 2.83; Ga 24: -0.50 3.34 -1.09; O 137: 2.32 -1.68 2.32; O 98: -3.38 -1.26 -1.03; In 2: 0.73 -3.22 -1.89; O 158: -1.26 1.52 3.26; Ga 18: 0.88 -2.92 2.33", "about_this_form": ["The film doesn't go back once this defect is undone, so its changes include a lasting rearrangement."], "atoms": [{"line": "O 1s of atom 163", "is": "the most changed O within 4 Å", "neighbours_(and_how_many_O_each_metal_has)": "Ga at 1.93 Å (4 O), Ga at 1.93 Å (4 O), Zn at 1.99 Å (4 O), Zn at 2.20 Å (4 O)", "from_the_defect_Å": 2.36, "in_the_perfect_film": "Zn at 1.95 Å (4 O), Ga at 1.95 Å (5 O), Ga at 2.02 Å (5 O), Zn at 2.03 Å (4 O)", "moved_from_there_Å": 0.28, "initial-state_shift_in_r²SCAN_eV": 1.5, "of_which_the_change_from_the_perfect_film_eV": 0.73, "shift_with_the_hole_eV": {"r²SCAN": 1.44, "LAK": 1.46, "HSE06": 1.49}}, {"line": "Ga 2p of atom 27", "is": "the most changed metal within 4 Å", "neighbours": "O at 1.83, 1.84, 1.87 and 1.92 Å; nearest metal In at 3.09 Å", "from_the_defect_Å": 3.19, "in_the_perfect_film": "O at 1.82, 1.84, 1.88 and 1.88 Å; nearest metal In at 3.13 Å", "moved_from_there_Å": 0.3, "initial-state_shift_in_r²SCAN_eV": 0.63, "of_which_the_change_from_the_perfect_film_eV": 0.47, "shift_with_the_hole_eV": {"r²SCAN": 0.62, "LAK": 0.62, "HSE06": 0.66}}], "other_atoms_within_4_Å": {"columns": "the atom (and its neighbours), its distance from the defect in Å, its initial-state shift in r²SCAN, and the change in that from the perfect film, in eV", "rows": ["O 114 (InGa2, was Ga3) 1.77 0.75 0.69", "In 5 (6 O) 2.21 0.56 -0.05", "O 164 (Ga2Zn, was Ga3Zn) 2.26 0.55 -0.38", "Ga 50 (4 O, was 5 O) 2.28 0.66 0.25", "Ga 19 (4 O, was 5 O) 2.29 0.31 0.36", "Zn 62 (4 O, was 5 O) 2.42 0.38 0.24", "O 129 (In2Zn, was In3Zn) 2.49 -0.07 0.02", "O 72 (InGaZn) 2.70 0.62 0.65", "O 75 (In2GaZn) 2.89 0.02 0.09", "O 116 (InGa2Zn) 3.31 0.57 0.66", "O 108 (InGa2) 3.32 0.12 -0.33", "O 169 (Ga2Zn) 3.35 0.08 -0.04", "Zn 70 (5 O) 3.38 -0.23 0.29", "Zn 59 (4 O) 3.46 0.45 0.02", "Ga 24 (4 O) 3.54 -0.30 -0.14", "O 137 (GaZn3) 3.68 0.18 -0.27", "O 98 (In3Ga) 3.75 0.24 0.27", "In 2 (5 O) 3.80 0.22 0.14", "O 158 (Ga2Zn) 3.81 0.24 0.16", "Ga 18 (5 O, was 4 O) 3.84 0.19 0.01"]}, "initial-state_shifts_in_r²SCAN_of_the_cell's_98_O": {"mean_change_from_the_perfect_film_of_the_12_within_4_Å_eV": 0.19, "greatest_eV": {"here": 1.5, "at_the_same_sites_in_the_perfect_film": 0.93}, "number_over_+0.8_eV": {"here": 5, "at_the_same_sites_in_the_perfect_film": 1}}, "rough_addition_to_the_shifts_beside_the_defect_if_it_were_alone,_with_no_background_or_free_carriers,_as_a_point_charge_in_the_film's_calculated_static_permittivity_eV": 0.42, "mean_seconds_for_one_hole_on_16_vCPUs,_with_the_last_two_starting_from_r²SCAN's_orbitals": {"the start in PBEsol": 285, "r²SCAN": 438, "LAK": 484, "HSE06": 2578}, "run_times": ["r²SCAN ground state, with core levels and field gradients, in VASP, 2 runs (170 to 171 atoms): 720 to 737 s each on 16 vCPUs (Intel Xeon).", "single points with a core hole in r²SCAN, then LAK, then HSE06, in VASP, 2 runs (170 atoms): 3,413 to 4,160 s each on 16 vCPUs (AMD EPYC, Intel Xeon).", "LAK ground state, with core levels and field gradients, in VASP (170 atoms): 921 s on 16 vCPUs (AMD EPYC).", "HSE06 ground state, with core levels and field gradients, in VASP (170 atoms): 3,384 s on 16 vCPUs (AMD EPYC)."]}